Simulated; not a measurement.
{"material": "amorphous Hf₃₈Zr₂₄Ta₂₁Nb₁₇ oxide", "nominal_atomic_percent": {"Hf": 11.91, "Nb": 5.33, "O": 68.65, "Ta": 6.58, "Zr": 7.52}, "how_its_cells_were_made": "The learned potential PET-MAD-S 1.6 cooled 6 melts of about 100 atoms (starting temperature 3900 to 4400 K) at 85 to 97 K/ps, with its pressure corrected to DFT's, to 45% of their starting temperature, and then to 300 K in a few ps. VASP, in r²SCAN+rVV10 without spin, then relaxed each glass's atoms and volume at 0 K. Springs kept the hot anions from pairing. So fast a quench leaves more disorder than a real glass has, and the composition may really crystallise or unmix.", "cell": "Number 2 of 6. One cell's values scatter about the glass's.", "atoms_in_the_cell": {"Hf": 12, "Nb": 6, "O": 68, "Ta": 6, "Zr": 7}, "structure": {"method": "A learned potential's quench, last relaxed in r²SCAN+rVV10 by our DFT code.", "cubic_cell_side_angstrom": 10.84, "positions_angstrom": {"Hf": [[10.77, 6.54, 0.17], [5.0, 6.94, 7.33], [10.71, 7.83, 5.46], [4.61, 4.48, 5.0], [4.59, 2.42, 0.47], [7.6, 9.47, 7.12], [5.01, 9.82, 10.02], [1.48, 5.44, 3.87], [3.15, 4.79, 9.49], [3.26, 8.56, 4.98], [2.02, 8.04, 8.24], [7.09, 2.27, 3.08]], "Nb": [[1.84, 0.46, 9.3], [4.87, 0.79, 6.49], [8.65, 6.24, 7.85], [4.11, 6.07, 1.66], [1.03, 10.63, 4.14], [1.16, 3.92, 1.06]], "O": [[9.62, 9.35, 6.61], [8.08, 4.67, 2.72], [10.48, 9.22, 3.91], [5.71, 6.57, 2.33], [0.39, 8.22, 1.49], [2.27, 9.86, 2.98], [3.88, 10.74, 5.02], [1.46, 1.18, 7.37], [2.97, 1.59, 10.14], [8.73, 2.94, 4.42], [8.17, 4.54, 6.94], [7.16, 5.46, 0.1], [6.24, 2.01, 7.63], [6.55, 5.54, 4.82], [3.56, 8.49, 6.96], [9.95, 4.61, 0.68], [6.35, 0.49, 3.0], [0.81, 9.72, 8.27], [8.14, 8.04, 8.6], [0.69, 7.2, 7.13], [6.44, 10.74, 6.01], [5.8, 3.07, 4.29], [9.87, 6.02, 9.16], [0.58, 2.28, 0.68], [3.05, 7.56, 1.81], [8.14, 7.58, 3.68], [10.81, 0.99, 9.26], [1.67, 1.57, 4.71], [0.23, 3.4, 5.87], [6.56, 10.26, 8.65], [3.88, 1.63, 2.11], [8.95, 10.26, 1.83], [4.85, 3.66, 9.56], [3.53, 5.02, 3.22], [5.04, 4.84, 6.97], [10.71, 0.94, 2.98], [3.95, 2.49, 6.04], [3.13, 3.98, 0.78], [1.06, 10.55, 0.33], [1.51, 7.62, 10.23], [4.02, 0.2, 7.99], [2.5, 4.49, 5.4], [5.72, 0.96, 10.41], [6.74, 6.02, 8.46], [6.3, 8.91, 0.39], [3.22, 6.35, 8.29], [10.4, 5.95, 4.38], [1.25, 4.94, 10.25], [8.96, 6.86, 6.11], [1.41, 9.56, 5.66], [5.3, 8.06, 9.03], [2.9, 9.54, 9.72], [1.08, 5.76, 1.87], [7.66, 3.02, 9.72], [4.38, 6.06, 10.68], [8.53, 0.37, 10.37], [8.94, 7.42, 0.54], [6.46, 8.03, 6.27], [6.25, 3.16, 1.42], [1.74, 7.31, 4.49], [8.64, 0.57, 7.76], [2.33, 3.6, 8.07], [10.31, 0.8, 5.55], [4.37, 6.76, 5.25], [4.82, 8.81, 3.69], [8.69, 2.27, 1.57], [0.67, 3.59, 3.09], [3.9, 9.92, 1.03]], "Ta": [[2.12, 8.99, 0.78], [10.47, 0.15, 7.37], [2.04, 2.86, 6.42], [10.56, 2.38, 4.32], [8.12, 4.12, 0.94], [7.34, 1.14, 9.24]], "Zr": [[9.33, 8.5, 2.29], [9.98, 0.79, 0.81], [8.49, 5.1, 4.76], [4.47, 10.76, 2.89], [6.39, 3.92, 8.22], [6.99, 7.37, 10.27], [6.23, 7.45, 4.18]]}}, "density": {"method": "The volume that VASP's r²SCAN+rVV10 gave after the learned potential's quench.", "known_error": "It was 4% from the measured density (root mean square) in 45 oxide glasses and dense films.", "g_per_cm3": 7.19}, "thermal_conductivity": {"method": "Calculated by the harmonic theory of Allen and Feldman, in r²SCAN+rVV10 without spin, by our plane-wave PAW DFT code. That relaxed the cell's atoms again at its volume, to 0.003 eV/Å, and found its force constants by perturbation theory, at 500 eV and Γ. They were interpolated to 4×4×4 wavevectors, with the long-ranged forces of the Born charges. A mode's diffusivity sums its couplings to the others by the heat flux, and we gave that sum's delta function a Gaussian's standard deviation of 1.1 meV, which is four spacings of the lower half of the modes. The modes have Bose–Einstein statistics, and the structure is frozen at every temperature. Anharmonicity, the long free paths of sound waves, any electrons' heat and a film's interfaces are left out.", "known_error": "It usually reads low, and it failed its check on films. For about 55 bulk oxide glasses at room temperature, it gave a median 0.8 of the measured value, and 0.65 to 1.1 for eight in ten. About a quarter of those were measured as diffusivities, which we multiplied by our own heat capacities. For 19 oxide and nitride films the median was 0.8 too, but that range was 0.5 to 1.6, and it predicted the changes between one laboratory's films no better than assuming none. In–Zn and In–Ga–Zn oxides read 0.45 to 0.75, and no oxide of Hf or Zr could be checked. Other temperatures are nearly unchecked, and the cold values can be much lower still, as Si₃N₄'s was at 100 K.", "cautions": ["Some of these results are doubtful; see the notes after them."], "at_300_k_w_per_m_k": 0.848, "along_x_y_and_z_at_300_k_w_per_m_k": [0.875, 0.825, 0.845], "by_temperature_w_per_m_k": {"100 K": 0.428, "150 K": 0.585, "200 K": 0.702, "250 K": 0.786, "300 K": 0.848, "400 K": 0.927, "500 K": 0.972, "600 K": 1.0}, "notes_on_the_results": {"cautions": ["In this cell, some interpolated modes away from Γ are imaginary, and are left out."]}}, "dielectric_response": {"method": "Perturbation theory in r²SCAN+rVV10 by our DFT code, on a shifted 2×2×2 mesh, with the ions' part from the harmonic modes at Γ. One soft mode can dominate that part in a cell.", "known_error": "These weren't themselves checked against measurements. In 356 oxide cells both constants were a median 2% above those of a method in VASP, whose static constant erred by about 25% against measured oxides. That one was 1.6 to 1.8 times too high for five of nine films with much La or Zr, and only 0.4 to 0.6 of the four highest measured constants, those of Nb₂O₅, SrTa₂O₆, LaLuO₃ and a bismuth borate.", "electronic_dielectric_constant": 4.52, "static_dielectric_constant": 24.0, "mean_born_charges_e": {"Hf": 5.23, "Nb": 5.54, "O": -2.53, "Ta": 6.28, "Zr": 5.5}}, "run_times": ["r²SCAN+rVV10 relaxation, perturbation theory with a field and Allen–Feldman sums in our DFT code (99 atoms): 655 s on 16 vCPUs (AMD EPYC)."]}